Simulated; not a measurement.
{"formula": "CuGaSe2", "space_group": "I-42d", "property": "stiffness", "units": {"bulk modulus": "GPa", "isotropic shear modulus": "GPa", "isotropic Young's modulus": "GPa", "elastic constant C₁₁": "GPa", "elastic constant C₁₂": "GPa", "elastic constant C₁₃": "GPa", "elastic constant C₃₃": "GPa", "elastic constant C₄₄": "GPa", "elastic constant C₆₆": "GPa"}, "notes": ["The starting structure is a measured one from the Crystallography Open Database, with 8 atoms in the primitive cell.", "A method without structure_from relaxed the crystal itself. Its time sums all of its runs on this crystal, with any search of magnetic orders. A method with structure_from starts from that ground state, whose runs its time leaves out, and so does one with relaxed_again_from, which then relaxes the crystal by its own method. Runs on elements and free atoms, which many crystals share, are mostly left out too. Machines differ, so like runs' times can differ severalfold. K-points are counted before symmetry."], "calculated": {"learned potentials": [{"method": "PET-MAD, Reuss's bound at 300 K, on a structure that the potential relaxed and DFT didn't", "program": "the learned potential PET-MAD", "relaxed_again_from": "r²SCAN", "calculation": "quasi-harmonic phonons in a learned potential", "values": {"bulk modulus": 61.3}, "details": {"bulk modulus": "and 63.7 at 0 K without vibrations"}, "vCPU_hours": 0.22, "longest_run": "The learned potential PET-MAD, relaxation, and quasi-harmonic phonons in supercells (8-atom unit cell): 3.0 min on 4 vCPUs (AMD EPYC)"}, {"method": "PET-OMAD, Reuss's bound at 300 K, on a structure that the potential relaxed and DFT didn't", "program": "the learned potential PET-OMAD", "relaxed_again_from": "r²SCAN", "calculation": "quasi-harmonic phonons in a learned potential", "values": {"bulk modulus": 64.1}, "details": {"bulk modulus": "and 66.9 at 0 K without vibrations"}, "vCPU_hours": 0.15, "longest_run": "The learned potential PET-OMAD, relaxation, and quasi-harmonic phonons in supercells (8-atom unit cell): 2.0 min on 4 vCPUs (AMD EPYC)"}, {"method": "PET-OMat, Reuss's bound at 300 K, on a structure that the potential relaxed and DFT didn't", "program": "the learned potential PET-OMat", "relaxed_again_from": "r²SCAN", "calculation": "quasi-harmonic phonons in a learned potential", "values": {"bulk modulus": 57.0}, "details": {"bulk modulus": "and 60.4 at 0 K without vibrations"}, "vCPU_hours": 0.15, "longest_run": "The learned potential PET-OMat, relaxation, and quasi-harmonic phonons in supercells (8-atom unit cell): 2.0 min on 4 vCPUs (AMD EPYC)"}], "the local density approximation": [{"method": "LDA", "program": "our DFT code", "structure_from": "LDA", "calculation": "small strains", "values": {"bulk modulus": 77.9, "isotropic shear modulus": 33.4, "isotropic Young's modulus": 87.7, "isotropic Poisson's ratio": 0.312, "elastic constant C₁₁": 106, "elastic constant C₁₂": 64.2, "elastic constant C₁₃": 64.0, "elastic constant C₃₃": 105, "elastic constant C₄₄": 45.7, "elastic constant C₆₆": 46.4}, "vCPU_hours": 3.2, "longest_run": "Our DFT code, LDA relaxation in a fixed cell for the elastic constants (8 atoms, 12×12×12 k-mesh, 5 steps): 4.6 min on 16 vCPUs (Intel Xeon)"}], "GGAs": [{"method": "AM05", "program": "VASP 6.6.1", "structure_from": "AM05", "calculation": "small strains", "values": {"bulk modulus": 67.9, "isotropic shear modulus": 31.3, "isotropic Young's modulus": 81.5, "isotropic Poisson's ratio": 0.3, "elastic constant C₁₁": 94.4, "elastic constant C₁₂": 54.5, "elastic constant C₁₃": 54.9, "elastic constant C₃₃": 94.2, "elastic constant C₄₄": 42.5, "elastic constant C₆₆": 42.9}}, {"method": "BLYP", "program": "our DFT code", "structure_from": "BLYP", "calculation": "small strains", "values": {"bulk modulus": 49.1, "isotropic shear modulus": 27.2, "isotropic Young's modulus": 68.8, "isotropic Poisson's ratio": 0.267, "elastic constant C₁₁": 72.6, "elastic constant C₁₂": 37.4, "elastic constant C₁₃": 37.5, "elastic constant C₃₃": 72.1, "elastic constant C₄₄": 36.5, "elastic constant C₆₆": 36.5}, "vCPU_hours": 2.3, "longest_run": "Our DFT code, BLYP relaxation in a fixed cell for the elastic constants (8 atoms, 12×12×12 k-mesh, 5 steps): 3.9 min on 16 vCPUs (Intel Xeon)"}, {"method": "PBE", "program": "our DFT code", "structure_from": "PBE", "calculation": "small strains", "values": {"bulk modulus": 60.1, "isotropic shear modulus": 28.8, "isotropic Young's modulus": 74.5, "isotropic Poisson's ratio": 0.294, "elastic constant C₁₁": 84.4, "elastic constant C₁₂": 48.0, "elastic constant C₁₃": 48.1, "elastic constant C₃₃": 84.1, "elastic constant C₄₄": 39.1, "elastic constant C₆₆": 39.6}, "vCPU_hours": 3.0, "longest_run": "Our DFT code, PBE relaxation in a fixed cell for the elastic constants (8 atoms, 12×12×12 k-mesh, 6 steps): 5.2 min on 16 vCPUs (Intel Xeon)"}, {"method": "PBEsol", "program": "our DFT code", "structure_from": "PBEsol", "calculation": "small strains", "values": {"bulk modulus": 70.9, "isotropic shear modulus": 30.9, "isotropic Young's modulus": 81.0, "isotropic Poisson's ratio": 0.31, "elastic constant C₁₁": 96.8, "elastic constant C₁₂": 58.1, "elastic constant C₁₃": 58.1, "elastic constant C₃₃": 96.3, "elastic constant C₄₄": 42.2, "elastic constant C₆₆": 42.9}, "vCPU_hours": 2.9, "longest_run": "Our DFT code, PBEsol relaxation in a fixed cell for the elastic constants (8 atoms, 12×12×12 k-mesh, 4 steps): 5.4 min on 16 vCPUs (Intel Xeon)"}, {"method": "PBEsol, Reuss's bound at 300 K, on the crystal relaxed again in that", "program": "Our DFT code; the learned potential PET-OMAD; the learned potential PET-MAD; the learned potential PET-OMat", "relaxed_again_from": "r²SCAN", "calculation": "quasi-harmonic phonons", "notes": ["Learned potentials only chose its wavevectors and screened its stability."], "values": {"bulk modulus": 68.2}, "details": {"bulk modulus": "and 70.9 at 0 K without vibrations"}, "vCPU_hours": 36, "longest_run": "Our DFT code, PBEsol single point (32 atoms, 50 k-points, 535 eV cutoff): 3.0 min on 16 vCPUs (Intel Xeon)"}, {"method": "revPBE", "program": "our DFT code", "structure_from": "revPBE", "calculation": "small strains", "values": {"bulk modulus": 54.5, "isotropic shear modulus": 27.8, "isotropic Young's modulus": 71.2, "isotropic Poisson's ratio": 0.282, "elastic constant C₁₁": 78.0, "elastic constant C₁₂": 42.6, "elastic constant C₁₃": 42.9, "elastic constant C₃₃": 78.0, "elastic constant C₄₄": 37.6, "elastic constant C₆₆": 37.8}, "vCPU_hours": 2.1, "longest_run": "Our DFT code, revPBE relaxation in a fixed cell for the elastic constants (8 atoms, 12×12×12 k-mesh, 6 steps): 2.6 min on 16 vCPUs (AMD EPYC)"}, {"method": "RPBE", "program": "our DFT code", "structure_from": "RPBE", "calculation": "small strains", "values": {"bulk modulus": 52.5, "isotropic shear modulus": 27.4, "isotropic Young's modulus": 70.0, "isotropic Poisson's ratio": 0.278, "elastic constant C₁₁": 75.8, "elastic constant C₁₂": 40.7, "elastic constant C₁₃": 41.0, "elastic constant C₃₃": 75.8, "elastic constant C₄₄": 37.0, "elastic constant C₆₆": 37.1}, "vCPU_hours": 2.7, "longest_run": "Our DFT code, RPBE relaxation in a fixed cell for the elastic constants (8 atoms, 12×12×12 k-mesh, 6 steps): 4.4 min on 16 vCPUs (Intel Xeon)"}], "GGAs with dispersion forces": [{"method": "BEEF-vdW", "program": "VASP 6.6.1", "structure_from": "BEEF-vdW", "calculation": "small strains", "values": {"bulk modulus": 54.3, "isotropic shear modulus": 26.6, "isotropic Young's modulus": 68.6, "isotropic Poisson's ratio": 0.289, "elastic constant C₁₁": 76.6, "elastic constant C₁₂": 43.0, "elastic constant C₁₃": 43.4, "elastic constant C₃₃": 76.2, "elastic constant C₄₄": 36.4, "elastic constant C₆₆": 36.6}}, {"method": "optB86b-vdW", "program": "VASP 6.6.1", "structure_from": "optB86b-vdW", "calculation": "small strains", "values": {"bulk modulus": 64.9, "isotropic shear modulus": 27.8, "isotropic Young's modulus": 73.0, "isotropic Poisson's ratio": 0.312, "elastic constant C₁₁": 88.0, "elastic constant C₁₂": 53.6, "elastic constant C₁₃": 53.4, "elastic constant C₃₃": 87.3, "elastic constant C₄₄": 38.3, "elastic constant C₆₆": 38.8}}, {"method": "optB88-vdW", "program": "VASP 6.6.1", "structure_from": "optB88-vdW", "calculation": "small strains", "values": {"bulk modulus": 61.1, "isotropic shear modulus": 27.2, "isotropic Young's modulus": 71.2, "isotropic Poisson's ratio": 0.306, "elastic constant C₁₁": 83.9, "elastic constant C₁₂": 50.1, "elastic constant C₁₃": 49.8, "elastic constant C₃₃": 82.8, "elastic constant C₄₄": 37.5, "elastic constant C₆₆": 37.9}}, {"method": "PBE+D3", "program": "our DFT code", "structure_from": "PBE+D3", "calculation": "small strains", "values": {"bulk modulus": 68.3, "isotropic shear modulus": 29.3, "isotropic Young's modulus": 77.0, "isotropic Poisson's ratio": 0.312, "elastic constant C₁₁": 92.4, "elastic constant C₁₂": 56.4, "elastic constant C₁₃": 56.4, "elastic constant C₃₃": 91.8, "elastic constant C₄₄": 40.6, "elastic constant C₆₆": 41.3}, "vCPU_hours": 2.5, "longest_run": "Our DFT code, PBE+D3 relaxation in a fixed cell for the elastic constants (8 atoms, 12×12×12 k-mesh, 5 steps): 3.4 min on 16 vCPUs (Intel Xeon)"}, {"method": "rev-vdW-DF2", "program": "VASP 6.6.1", "structure_from": "rev-vdW-DF2", "calculation": "small strains", "values": {"bulk modulus": 63.3, "isotropic shear modulus": 27.8, "isotropic Young's modulus": 72.7, "isotropic Poisson's ratio": 0.308, "elastic constant C₁₁": 86.4, "elastic constant C₁₂": 52.0, "elastic constant C₁₃": 51.8, "elastic constant C₃₃": 85.7, "elastic constant C₄₄": 38.2, "elastic constant C₆₆": 38.7}}, {"method": "revPBE+D3", "program": "our DFT code", "structure_from": "revPBE+D3", "calculation": "small strains", "values": {"bulk modulus": 70.9, "isotropic shear modulus": 28.7, "isotropic Young's modulus": 75.8, "isotropic Poisson's ratio": 0.322, "elastic constant C₁₁": 94.0, "elastic constant C₁₂": 59.3, "elastic constant C₁₃": 59.5, "elastic constant C₃₃": 93.2, "elastic constant C₄₄": 40.1, "elastic constant C₆₆": 41.0}, "vCPU_hours": 2.0, "longest_run": "Our DFT code, revPBE+D3 relaxation in a fixed cell for the elastic constants (8 atoms, 12×12×12 k-mesh, 5 steps): 2.2 min on 16 vCPUs (AMD EPYC)"}, {"method": "rVV10", "program": "VASP 6.6.1", "structure_from": "rVV10", "calculation": "small strains", "values": {"bulk modulus": 59.4, "isotropic shear modulus": 26.6, "isotropic Young's modulus": 69.5, "isotropic Poisson's ratio": 0.305, "elastic constant C₁₁": 81.5, "elastic constant C₁₂": 48.6, "elastic constant C₁₃": 48.4, "elastic constant C₃₃": 80.8, "elastic constant C₄₄": 36.7, "elastic constant C₆₆": 37.1}}, {"method": "vdW-DF-cx", "program": "VASP 6.6.1", "structure_from": "vdW-DF-cx", "calculation": "small strains", "values": {"bulk modulus": 67.8, "isotropic shear modulus": 28.2, "isotropic Young's modulus": 74.3, "isotropic Poisson's ratio": 0.317, "elastic constant C₁₁": 91.2, "elastic constant C₁₂": 56.3, "elastic constant C₁₃": 56.3, "elastic constant C₃₃": 90.6, "elastic constant C₄₄": 38.8, "elastic constant C₆₆": 39.4}}, {"method": "vdW-DF2", "program": "VASP 6.6.1", "structure_from": "vdW-DF2", "calculation": "small strains", "values": {"bulk modulus": 46.1, "isotropic shear modulus": 23.2, "isotropic Young's modulus": 59.6, "isotropic Poisson's ratio": 0.284, "elastic constant C₁₁": 65.8, "elastic constant C₁₂": 36.4, "elastic constant C₁₃": 36.4, "elastic constant C₃₃": 64.9, "elastic constant C₄₄": 31.7, "elastic constant C₆₆": 31.8}}, {"method": "vdW-DF3-opt2", "program": "VASP 6.6.1", "structure_from": "vdW-DF3-opt2", "calculation": "small strains", "values": {"bulk modulus": 64.7, "isotropic shear modulus": 28.0, "isotropic Young's modulus": 73.3, "isotropic Poisson's ratio": 0.311, "elastic constant C₁₁": 87.9, "elastic constant C₁₂": 53.3, "elastic constant C₁₃": 53.1, "elastic constant C₃₃": 87.2, "elastic constant C₄₄": 38.4, "elastic constant C₆₆": 39.0}}], "meta-GGAs": [{"method": "LAK", "program": "VASP 6.6.1", "structure_from": "LAK", "calculation": "small strains", "values": {"bulk modulus": 64.1, "isotropic shear modulus": 33.8, "isotropic Young's modulus": 86.2, "isotropic Poisson's ratio": 0.276, "elastic constant C₁₁": 92.8, "elastic constant C₁₂": 48.1, "elastic constant C₁₃": 51.0, "elastic constant C₃₃": 91.3, "elastic constant C₄₄": 46.4, "elastic constant C₆₆": 46.2}}, {"method": "MS2", "program": "VASP 6.6.1", "structure_from": "MS2", "calculation": "small strains", "values": {"bulk modulus": 69.1, "isotropic shear modulus": 30.8, "isotropic Young's modulus": 80.5, "isotropic Poisson's ratio": 0.306, "elastic constant C₁₁": 94.5, "elastic constant C₁₂": 55.8, "elastic constant C₁₃": 56.5, "elastic constant C₃₃": 95.5, "elastic constant C₄₄": 42.0, "elastic constant C₆₆": 42.6}}, {"method": "OFR2", "program": "VASP 6.6.1", "structure_from": "OFR2", "calculation": "small strains", "values": {"bulk modulus": 72.0, "isotropic shear modulus": 31.1, "isotropic Young's modulus": 81.6, "isotropic Poisson's ratio": 0.311, "elastic constant C₁₁": 98.1, "elastic constant C₁₂": 58.7, "elastic constant C₁₃": 59.2, "elastic constant C₃₃": 97.3, "elastic constant C₄₄": 42.6, "elastic constant C₆₆": 43.1}}, {"method": "revTPSS", "program": "VASP 6.6.1", "structure_from": "revTPSS", "calculation": "small strains", "values": {"bulk modulus": 66.9, "isotropic shear modulus": 28.0, "isotropic Young's modulus": 73.8, "isotropic Poisson's ratio": 0.316, "elastic constant C₁₁": 90.0, "elastic constant C₁₂": 55.2, "elastic constant C₁₃": 55.4, "elastic constant C₃₃": 89.8, "elastic constant C₄₄": 38.4, "elastic constant C₆₆": 39.3}}, {"method": "r²SCAN", "program": "our DFT code", "structure_from": "r²SCAN", "calculation": "small strains", "values": {"bulk modulus": 69.8, "isotropic shear modulus": 32.3, "isotropic Young's modulus": 83.9, "isotropic Poisson's ratio": 0.3, "elastic constant C₁₁": 96.5, "elastic constant C₁₂": 55.8, "elastic constant C₁₃": 56.6, "elastic constant C₃₃": 96.8, "elastic constant C₄₄": 44.1, "elastic constant C₆₆": 44.5}, "vCPU_hours": 0.75, "longest_run": "Our DFT code, r²SCAN relaxation in a fixed cell for the elastic constants (8 atoms, 288 k-points, 5 steps): 54 s on 16 vCPUs (Intel Xeon)"}, {"method": "r²SCAN", "program": "VASP 6.6.1", "structure_from": "r²SCAN", "calculation": "small strains", "values": {"bulk modulus": 70.0, "isotropic shear modulus": 32.2, "isotropic Young's modulus": 83.8, "isotropic Poisson's ratio": 0.3, "elastic constant C₁₁": 96.5, "elastic constant C₁₂": 56.1, "elastic constant C₁₃": 56.8, "elastic constant C₃₃": 97.3, "elastic constant C₄₄": 44.1, "elastic constant C₆₆": 44.4}}, {"method": "r²SCAN+D3", "program": "our DFT code", "structure_from": "r²SCAN+D3", "calculation": "small strains", "values": {"bulk modulus": 73.1, "isotropic shear modulus": 32.5, "isotropic Young's modulus": 84.8, "isotropic Poisson's ratio": 0.307, "elastic constant C₁₁": 99.8, "elastic constant C₁₂": 59.2, "elastic constant C₁₃": 60.0, "elastic constant C₃₃": 99.9, "elastic constant C₄₄": 44.7, "elastic constant C₆₆": 45.1}, "vCPU_hours": 0.85, "longest_run": "Our DFT code, r²SCAN+D3 relaxation in a fixed cell for the elastic constants (8 atoms, 288 k-points, 5 steps): 58 s on 16 vCPUs (Intel Xeon)"}, {"method": "r²SCAN+D4", "program": "our DFT code", "structure_from": "r²SCAN+D4", "calculation": "small strains", "values": {"bulk modulus": 72.6, "isotropic shear modulus": 32.4, "isotropic Young's modulus": 84.6, "isotropic Poisson's ratio": 0.306, "elastic constant C₁₁": 99.3, "elastic constant C₁₂": 58.7, "elastic constant C₁₃": 59.5, "elastic constant C₃₃": 99.4, "elastic constant C₄₄": 44.5, "elastic constant C₆₆": 45.0}, "vCPU_hours": 1.5, "longest_run": "Our DFT code, r²SCAN+D4 relaxation in a fixed cell for the elastic constants (8 atoms, 288 k-points, 5 steps): 3.1 min on 16 vCPUs (Intel Xeon)"}, {"method": "r²SCAN+rVV10", "program": "our DFT code", "structure_from": "r²SCAN+rVV10", "calculation": "small strains", "values": {"bulk modulus": 73.2, "isotropic shear modulus": 32.1, "isotropic Young's modulus": 83.9, "isotropic Poisson's ratio": 0.309, "elastic constant C₁₁": 99.7, "elastic constant C₁₂": 59.5, "elastic constant C₁₃": 60.3, "elastic constant C₃₃": 99.6, "elastic constant C₄₄": 44.1, "elastic constant C₆₆": 44.6}, "vCPU_hours": 1.5, "longest_run": "Our DFT code, r²SCAN+rVV10 relaxation in a fixed cell for the elastic constants (8 atoms, 288 k-points, 5 steps): 3.0 min on 16 vCPUs (Intel Xeon)"}, {"method": "r²SCAN, Reuss's bound at 300 K", "program": "Our DFT code; the learned potential PET-OMAD; the learned potential PET-MAD; the learned potential PET-OMat", "structure_from": "r²SCAN", "calculation": "quasi-harmonic phonons", "notes": ["Learned potentials only chose its wavevectors and screened its stability."], "values": {"bulk modulus": 66.9}, "details": {"bulk modulus": "and 69.8 at 0 K without vibrations"}, "vCPU_hours": 117, "longest_run": "Our DFT code, r²SCAN single point (32 atoms, 96 k-points): 11 min on 16 vCPUs (Intel Xeon)"}, {"method": "SCAN", "program": "VASP 6.6.1", "structure_from": "SCAN", "calculation": "small strains", "values": {"bulk modulus": 69.1, "isotropic shear modulus": 32.3, "isotropic Young's modulus": 83.8, "isotropic Poisson's ratio": 0.298, "elastic constant C₁₁": 95.6, "elastic constant C₁₂": 55.5, "elastic constant C₁₃": 56.0, "elastic constant C₃₃": 96.1, "elastic constant C₄₄": 43.9, "elastic constant C₆₆": 45.8}}], "hybrid functionals": [{"method": "B3LYP", "program": "our DFT code", "structure_from": "B3LYP", "calculation": "small strains in a hybrid", "notes": ["Our DFT code strained the relaxed crystal in B3LYP. Its stresses are corrected for a coarse k-mesh by runs of r²SCAN."], "values": {"bulk modulus": 56.3, "isotropic shear modulus": 30.5, "isotropic Young's modulus": 77.6, "isotropic Poisson's ratio": 0.27, "elastic constant C₁₁": 81.8, "elastic constant C₁₂": 42.0, "elastic constant C₁₃": 43.9, "elastic constant C₃₃": 83.4, "elastic constant C₄₄": 41.6, "elastic constant C₆₆": 40.7}, "vCPU_hours": 7.1, "longest_run": "Our DFT code, B3LYP relaxation in a fixed cell for the elastic constants (8 atoms, 75 k-points, 4 steps): 4.3 min on 16 vCPUs (AMD EPYC)"}, {"method": "HSE06", "program": "our DFT code", "structure_from": "HSE06", "calculation": "small strains in HSE06", "notes": ["Our DFT code strained the relaxed crystal in HSE06. Its stresses are corrected for a coarse k-mesh by runs of r²SCAN."], "values": {"bulk modulus": 65.3, "isotropic shear modulus": 31.2, "isotropic Young's modulus": 80.8, "isotropic Poisson's ratio": 0.294, "elastic constant C₁₁": 90.9, "elastic constant C₁₂": 50.9, "elastic constant C₁₃": 52.9, "elastic constant C₃₃": 92.7, "elastic constant C₄₄": 42.6, "elastic constant C₆₆": 42.4}, "vCPU_hours": 4.5, "longest_run": "Our DFT code, HSE06 relaxation in a fixed cell for the elastic constants (8 atoms, 75 k-points, 4 steps): 4.2 min on 16 vCPUs (AMD EPYC)"}, {"method": "HSE06+D3", "program": "our DFT code", "structure_from": "HSE06+D3", "calculation": "small strains in HSE06", "notes": ["Our DFT code strained the relaxed crystal in HSE06+D3. Its stresses are corrected for a coarse k-mesh by runs of r²SCAN+rVV10."], "values": {"bulk modulus": 74.9, "isotropic shear modulus": 31.7, "isotropic Young's modulus": 83.3, "isotropic Poisson's ratio": 0.314, "elastic constant C₁₁": 100, "elastic constant C₁₂": 60.9, "elastic constant C₁₃": 62.4, "elastic constant C₃₃": 102, "elastic constant C₄₄": 44.0, "elastic constant C₆₆": 44.1}, "vCPU_hours": 4.6, "longest_run": "Our DFT code, HSE06+D3 relaxation in a fixed cell for the elastic constants (8 atoms, 75 k-points, 4 steps): 3.9 min on 16 vCPUs (AMD EPYC)"}, {"method": "HSEsol", "program": "our DFT code", "structure_from": "HSEsol", "calculation": "small strains in a hybrid", "notes": ["Our DFT code strained the relaxed crystal in HSEsol. Its stresses are corrected for a coarse k-mesh by runs of r²SCAN."], "values": {"bulk modulus": 73.3, "isotropic shear modulus": 32.9, "isotropic Young's modulus": 85.8, "isotropic Poisson's ratio": 0.305, "elastic constant C₁₁": 100, "elastic constant C₁₂": 58.5, "elastic constant C₁₃": 60.1, "elastic constant C₃₃": 102, "elastic constant C₄₄": 44.9, "elastic constant C₆₆": 44.7}, "vCPU_hours": 3.9, "longest_run": "Our DFT code, HSEsol relaxation in a fixed cell for the elastic constants (8 atoms, 75 k-points, 4 steps): 3.5 min on 16 vCPUs (AMD EPYC)"}, {"method": "PBE0", "program": "our DFT code", "structure_from": "PBE0", "calculation": "small strains in a hybrid", "notes": ["Our DFT code strained the relaxed crystal in PBE0. Its stresses are corrected for a coarse k-mesh by runs of r²SCAN."], "values": {"bulk modulus": 66.2, "isotropic shear modulus": 31.5, "isotropic Young's modulus": 81.6, "isotropic Poisson's ratio": 0.295, "elastic constant C₁₁": 92.1, "elastic constant C₁₂": 51.7, "elastic constant C₁₃": 53.7, "elastic constant C₃₃": 93.9, "elastic constant C₄₄": 43.1, "elastic constant C₆₆": 42.8}, "vCPU_hours": 5.1, "longest_run": "Our DFT code, PBE0 relaxation in a fixed cell for the elastic constants (8 atoms, 75 k-points, 4 steps): 6.2 min on 16 vCPUs (Intel Xeon)"}, {"method": "r²SCAN0", "program": "our DFT code", "structure_from": "r²SCAN0", "calculation": "small strains in a hybrid", "notes": ["Our DFT code strained the relaxed crystal in r²SCAN0. Its stresses are corrected for a coarse k-mesh by runs of r²SCAN."], "values": {"bulk modulus": 70.8, "isotropic shear modulus": 32.9, "isotropic Young's modulus": 85.6, "isotropic Poisson's ratio": 0.299, "elastic constant C₁₁": 97.6, "elastic constant C₁₂": 55.4, "elastic constant C₁₃": 57.9, "elastic constant C₃₃": 99.8, "elastic constant C₄₄": 45.3, "elastic constant C₆₆": 44.7}, "vCPU_hours": 5.9, "longest_run": "Our DFT code, r²SCAN0 relaxation in a fixed cell for the elastic constants (8 atoms, 75 k-points, 4 steps): 5.6 min on 16 vCPUs (Intel Xeon)"}, {"method": "r²SCANh", "program": "our DFT code", "structure_from": "r²SCANh", "calculation": "small strains in a hybrid", "notes": ["Our DFT code strained the relaxed crystal in r²SCANh. Its stresses are corrected for a coarse k-mesh by runs of r²SCAN."], "values": {"bulk modulus": 70.7, "isotropic shear modulus": 32.7, "isotropic Young's modulus": 85.1, "isotropic Poisson's ratio": 0.299, "elastic constant C₁₁": 97.6, "elastic constant C₁₂": 56.1, "elastic constant C₁₃": 57.6, "elastic constant C₃₃": 98.7, "elastic constant C₄₄": 44.9, "elastic constant C₆₆": 44.9}, "vCPU_hours": 3.7, "longest_run": "Our DFT code, r²SCANh relaxation in a fixed cell for the elastic constants (8 atoms, 75 k-points, 3 steps): 3.5 min on 16 vCPUs (AMD EPYC)"}], "the RPA": [], "quantum Monte Carlo and coupled clusters": [{"method": "AFQMC, under hydrostatic pressure", "program": "Our DFT code; VASP 6.6.1", "structure_from": "r²SCAN", "calculation": "AFQMC on the volume", "qualified_as": {"bulk modulus": "in a supercell of 8 atoms, carried to the infinite crystal by the RPA"}, "uncertainty_of_the_calculation": {"bulk modulus": 9.0}, "notes": ["Our DFT code calculated the energy by auxiliary-field quantum Monte Carlo (AFQMC) at 19.74, 21.81 and 24.11 Å³ per atom, in a supercell of 8 atoms at one k-point, with a basis made from PBEsol's orbitals. VASP carried it to the infinite crystal by the random-phase approximation (RPA) on Hartree–Fock orbitals. The cell's shape changes as it does under a slight pressure in r²SCAN. At each volume, r²SCAN relaxed the atoms."], "values": {"bulk modulus": 78.5}}]}}